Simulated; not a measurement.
{"formula": "NaGdSe2", "space_group": "R-3m", "property": "surface energy and band edges", "of": {"face": "(1 0 -1 1)", "termination": "half a plane of Na, with Se at 0.87 Å beneath it as cut"}, "method": {"name": "r²SCAN+rVV10 on a slab, with HSE06 for the band edges that are marked so", "program": "dft", "known_error": "Magnets with a gap are untested, and on ten faces of other crystals ionisation energies were on average 0.8 eV too low in r²SCAN and 0.4 eV off in HSE06, and up to 1.7 and 1.1 too low."}, "notes": ["The slab was started in the crystal's magnetic order, and no other was tried at the face.", "The band edges are the crystal's own, and leave out the face's states in the gap.", "The moments are sizes, for each element's outermost atoms, however deep those lie. Each is within a sphere whose radius is about 0.4 of its atom's shortest bond, so a change in that bond at the face changes the value by that alone.", "The cut leaves half of one plane on each side, and a face that ends in a whole plane can have very different values.", "The cut breaks 10.4 Na–Se (3.01 Å) and 6.9 Gd–Se (2.89 Å) bonds per nm², for the two new faces together.", "The slab's atoms weren't shaken in DFT, so any distortion that orders the orbitals at the face may have been missed. In our tests with a U on six faces whose ions have a choice of orbitals, shaking lowered two surface energies, by 12 and 23%.", "The slab is bare and stoichiometric. A learned potential (PET-OMat, with Tb for Gd) chose its cut and starting positions, from which r²SCAN+rVV10 relaxed it, with its middle held. A reconstruction may have been missed.", "The remaining notes are on the crystal's structure and ground state.", "The gap in r²SCAN+rVV10 is typically 20 to 30% too narrow, by our tests.", "r²SCAN+rVV10 can choose the wrong magnetic order, or give one to a crystal that really has none."], "structure": {"cell": {"a": 4.155, "c": 20.582}, "sites": [["Na", "3a", 0, 0, 0], ["Gd", "3b", 0, 0, 0.5], ["Se", "6c", 0, 0, 0.2451]], "relaxed_in": "r²SCAN+rVV10", "starting_structure": "a calculated one from the Materials Project", "slab": {"atoms": 40, "thickness_A": 17.7, "surface_cell": {"a": 7.27, "b": 8.31, "gamma": 106.6}}}, "values": {"surface_energy_J_per_m2": 0.78, "ionisation_energy_eV": 5.2, "electron_affinity_eV": 2.98, "ionisation_energy_hse06_eV": 5.45, "electron_affinity_hse06_eV": 2.81, "gap_at_face_eV": 2.12, "filled_surface_states_above_valence_top_eV": 0.1, "tensile_surface_stress_averaged_over_directions_N_per_m": 0.1, "outer_atoms_move_out_from_slab_middle_A": {"Na": -0.27}, "moment_within_spheres_of_topmost_atoms_μB": {"Gd": 6.98}, "their_moment_within_spheres_in_the_crystal_μB": {"Gd": 6.99}}, "ground_state": {"method": "r²SCAN+rVV10", "program": "dft", "energy_above_hull_meV_per_atom": 0, "magnetic_order": "antiferromagnetic"}, "run_times": {"this_property": ["The learned potential PET-OMat, first guess at the structure, which DFT may not use (8 atoms): 12 s on 4 vCPUs (AMD EPYC).", "The learned potential PET-OMat, screening and relaxations of candidate slabs, 3 runs (at most 96 atoms): from 29 s (1 face) to 2.5 min (13 faces) on 16 vCPUs, summing to 3.7 min.", "r²SCAN+rVV10 relaxation in a fixed cell, 6 runs (spin-polarised, cell with vacuum): from 27 s (16 atoms, 12 k-points, 5 steps) to 83 s (40 atoms, 6 k-points, 5 steps) on 16 vCPUs (AMD EPYC), summing to 4.4 min.", "r²SCAN+rVV10 single point, 8 runs (spin-polarised, cell with vacuum): from 12 s (24 atoms, 6 k-points) to 59 s (40 atoms, 9 k-points) on 16 vCPUs (AMD EPYC), summing to 4.0 min.", "r²SCAN+rVV10 single point, 4 runs (spin-polarised): from 16 s (8 atoms, 60 k-points) to 47 s (16 atoms, 6 k-points, cell with vacuum) on 4 vCPUs (AMD EPYC), summing to 1.7 min.", "r²SCAN+rVV10 single point with band energies, 3 runs (spin-polarised, cell with vacuum): from 69 s (24 atoms, 15 k-points, bands at 26 k-points) to 2.5 min (40 atoms, 9 k-points, bands at 20 k-points) on 16 vCPUs (AMD EPYC), summing to 5.2 min.", "r²SCAN+rVV10 single point with band energies (8 atoms, 45 k-points, bands at 1 k-point, spin-polarised): 13 s on 4 vCPUs (AMD EPYC).", "HSE06 single point with band energies (8 atoms, 45 k-points, bands at 3 k-points, spin-polarised): 35 s on 16 vCPUs (AMD EPYC).", "PBEsol+U single point (8 atoms, 12 k-points, spin-polarised): 6 s on 4 vCPUs (AMD EPYC).", "HSE06 single point (8 atoms, 45 k-points, spin-polarised): 70 s on 16 vCPUs (AMD EPYC).", "HSE06 single point, 3 runs (spin-polarised, cell with vacuum): from 70 s (16 atoms, 6 k-points) to 1.9 min (24 atoms, 6 k-points) on 16 vCPUs (AMD EPYC), summing to 4.5 min.", "Together these used 6.4 vCPU-hours.", "These runs were for 3 cuts of its faces together."]}}